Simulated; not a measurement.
{"formula": "Cu2Ag5", "space_group": "C2/m", "property": "orbital make-up of the electronic states", "method": {"name": "r²SCAN, with Löwdin's projections of the states", "program": "our DFT code", "known_error": "In our tests on 61 crystals, our DFT code and VASP agreed within 0.05 eV on a centre and 1 point on a share nine times in ten, but another choice of orbitals often changes a share by 10 to 60% of itself, and typically moves a centre by 0.1 eV, or by 0.3 for an early metal's d and 0.7 for a metal's p."}, "notes": ["Our DFT code projects the states on free atoms' orbitals, made orthogonal by Löwdin's method, and our own script averages over energy, so counts and shares are approximate.", "A shell's centre is the mean energy of the middle 80% of its filled states, over all its element's atoms, and its marks are the means around their 10% and 90% points. Its count includes its share of the bonds, so a formally empty shell has one too.", "Energies are from the Fermi level, and states are counted down to −12 eV. A shell may have gaps between its marks, so its centre is a mean and needn't be a level. Weight in a distant band can pull a mark far out, and the centre too.", "Densities of states are of both spins, and are converged to about 5%, except beside narrow peaks and in dips. Those at the Fermi level are averaged over about 0.1 eV, so beside a steep edge they take in its tail."], "caution": "Some of these results are doubtful; see the notes after them.", "structure": {"cell": {"a": 9.535, "b": 2.858, "c": 8.038, "beta": 91.93}, "sites": [["Cu", "4i", 0.1637, 0, 0.5691], ["Ag", "2a", 0, 0, 0], ["Ag", "4i", 0.276, 0, 0.1555], ["Ag", "4i", 0.447, 0, 0.6836]], "relaxed_in": "r²SCAN", "starting_structure": "a calculated one from the Open Quantum Materials Database"}, "values": {"filled_shells": {"Cu 3d": {"electrons_per_atom": 9.8, "centre_eV": -2.6, "lower_mark_eV": -4.2, "upper_mark_eV": -1.9}, "Ag 4d": {"electrons_per_atom": 9.9, "centre_eV": -4.89, "lower_mark_eV": -6.2, "upper_mark_eV": -3.3}}, "states_at_the_fermi_level_per_eV_per_atom": 0.27, "mean_states_per_eV_per_atom_in_ranges_from_the_fermi_level": {"−1.5 to 0 eV": 0.27, "−0.3 to 0 eV": 0.27, "0 to 0.3 eV": 0.28, "0 to 1.5 eV": 0.26}, "shares_at_the_fermi_level_percent": {"Ag 4d": 11, "Cu 3d": 9, "the rest": 80}, "states_at_the_fermi_level_per_eV_per_atom_of_its_element": {"Cu 3d": 0.088, "Ag 4d": 0.041}}, "ground_state": {"method": "r²SCAN", "program": "our DFT code", "energy_above_hull_meV_per_atom": 64, "magnetic_order": "none"}, "notes_on_the_results": {"notes": ["Within 1.5 eV of the Fermi level the density of states, per eV and atom and averaged over about 0.1 eV, is highest (0.32) at the lower end of that range. Within 1.5 eV of the Fermi level it is lowest (0.24) at +0.35 eV.", "The rest of the states lies in shells that aren't named, such as most elements' outer s, or in no orbital, as between the atoms. At the Fermi level it is so large that the named shells are a poor description. Most metals' empty p shells aren't projected on, so their neighbours' counts and shares take in part of that weight.", "The remaining notes are on the crystal's structure and ground state.", "Another structure of this formula, one from OQMD in space group I4/mmm, lies 18 meV per atom below the crystal."]}, "run_times": {"this_property": ["Our DFT code, r²SCAN single point with density of states (7 atoms, 845 k-points, 4,608-point k-mesh for the density of states): 67 s on 16 vCPUs (Intel Xeon)."]}}